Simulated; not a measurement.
{"formula": "Li(H2SeO3)(HSeO3)", "space_group": "Pc", "property": "Seebeck coefficient against doping and temperature", "of": {"carriers": "electrons"}, "method": {"name": "Boltzmann equation at a constant relaxation time, on r²SCAN's bands with spin–orbit coupling", "program": "The DFT code and BoltzTraP2 26.3.1", "known_error": "In our only tests with gaps over 1 eV in r²SCAN, on three oxides and TiCoSb, whose gaps reach 2.2 eV, it fell short of all 14 measured coefficients, typically by a third."}, "notes": ["BoltzTraP2 interpolated the bands from 123 k-points that symmetry leaves distinct, and misses further points near the edges by about 1 meV.", "Each mass is that of one parabolic band with as many electrons and the same conductivity or Seebeck coefficient.", "The values without an axis are for grains of all orientations side by side. In so low a symmetry the axes are the conductivity's principal ones, which are found anew at each doping and temperature.", "While one sign of carrier conducts, the coefficient depends on how the relaxation time changes with energy, and not on its length. The second set of values has scattering in proportion to the density of states, which in doped crystals missed measurements by more, nearly always falling short, and sometimes had the wrong sign.", "The highest power factor is sought among the dopings of 10¹⁷ to 10²¹ per cm³ that give the coefficient the carriers' own sign, and leave the Fermi level within 0.5 eV of the gap.", "Doping only moves the Fermi level in the static crystal's bands, which is crude at 10²¹ per cm³. Phonon drag and polarons are left out, and whether the crystal can be so doped or so heated isn't calculated.", "The remaining notes are on the crystal's structure and ground state.", "The gap in r²SCAN is typically 20 to 30% too narrow, by our tests."], "values": {"net_doping_per_cm3": [1e+18, 1e+19, 1e+20, 1e+21], "seebeck_coefficient_microvolt_per_K": {"300 K": [-624, -426, -234, -80], "600 K": [-712, -514, -318, -135], "900 K": [-757, -559, -361, -169]}, "seebeck_coefficient_with_scattering_by_density_of_states_microvolt_per_K": {"300 K": [-569, -372, -183, -51], "600 K": [-658, -459, -264, -88], "900 K": [-704, -506, -309, -119]}, "seebeck_coefficient_by_axis_microvolt_per_K": {"best conducting": {"300 K": [-628, -430, -239, -89], "600 K": [-721, -523, -326, -142], "900 K": [-763, -565, -367, -173]}, "second": {"300 K": [-633, -436, -242, -82], "600 K": [-715, -517, -320, -134], "900 K": [-755, -557, -359, -165]}, "third": {"300 K": [-605, -407, -212, -51], "600 K": [-685, -487, -290, -117], "900 K": [-741, -543, -346, -164]}}, "conductivity_over_relaxation_time_1e18_per_ohm_m_s": {"300 K": [0.01, 0.1, 1.0, 9.0], "600 K": [0.0091, 0.09, 0.9, 8.1], "900 K": [0.0076, 0.076, 0.75, 6.8]}, "conductivity_over_relaxation_time_by_axis_1e18_per_ohm_m_s": {"best conducting": {"300 K": [0.015, 0.15, 1.5, 14], "600 K": [0.014, 0.14, 1.4, 13], "900 K": [0.012, 0.12, 1.2, 11]}, "second": {"300 K": [0.0082, 0.083, 0.83, 7.9], "600 K": [0.0078, 0.078, 0.77, 7.1], "900 K": [0.0066, 0.066, 0.65, 5.8]}, "third": {"300 K": [0.0076, 0.075, 0.73, 4.6], "600 K": [0.0055, 0.055, 0.53, 4.0], "900 K": [0.0042, 0.042, 0.41, 3.4]}}, "fermi_level_above_the_conduction_band_bottom_eV": {"300 K": [-0.12, -0.06, 0.0, 0.12], "600 K": [-0.31, -0.19, -0.06, 0.1], "900 K": [-0.51, -0.33, -0.15, 0.06]}, "conductivity_mass_in_electron_masses": {"300 K": [2.8, 2.8, 2.8, 3.1], "600 K": [3.1, 3.1, 3.1, 3.5], "900 K": [3.7, 3.7, 3.7, 4.1]}, "seebeck_mass_in_electron_masses": {"300 K": [2.7, 2.7, 2.8, 2.8], "600 K": [2.7, 2.7, 2.7, 2.6], "900 K": [2.6, 2.6, 2.6, 2.4]}, "highest_power_factor_over_relaxation_time_1e10_W_per_m_K2_s": {"300 K": 6.8, "600 K": 15, "900 K": 20}, "doping_at_that_power_factor_per_cm3": {"300 K": 4e+20, "600 K": 7e+20, "900 K": 9e+20}, "seebeck_coefficient_at_that_power_factor_microvolt_per_K": {"300 K": -138, "600 K": -160, "900 K": -179}, "gap_of_these_bands_eV": 4.79}, "structure": {"cell": {"a": 5.46, "b": 7.935, "c": 7.137, "beta": 122.91}, "sites": [["Li", "2a", 0, 0.2395, 0], ["H", "2a", 0.0072, 0.392, 0.6063], ["H", "2a", 0.4996, 0.2269, 0.5605], ["H", "2a", 0.9039, 0.1485, 0.3317], ["Se", "2a", 0.33, 0.1008, 0.7752], ["Se", "2a", 0.6149, 0.3935, 0.2282], ["O", "2a", 0.0764, 0.0247, 0.5226], ["O", "2a", 0.171, 0.2724, 0.8038], ["O", "2a", 0.4164, 0.2904, 0.3009], ["O", "2a", 0.5792, 0.2045, 0.7204], ["O", "2a", 0.8094, 0.2291, 0.1973], ["O", "2a", 0.9015, 0.4801, 0.4811]], "relaxed_in": "r²SCAN", "starting_structure": "a measured one, of the deuterated compound, from the Crystallography Open Database"}, "ground_state": {"method": "r²SCAN", "program": "dft", "energy_above_hull_meV_per_atom": 0, "magnetic_order": "none"}, "notes_on_the_results": {"notes": ["The bands have a gap of 4.79 eV, against a gap of 4.80 eV without spin–orbit coupling.", "Within 0.3 eV of their bottom, the conduction bands have minima at the zone-boundary point k = (0.5, 0.5, 0) (one valley) and at a point near k = (0.5, 0.17, 0) (2 valleys, in one spin–orbit branch, 0.17 eV higher). Here k is in the reciprocal axes of the conventional cell. Valleys with a barrier of under 15 meV between them count as one. Where the coupling parts the spins, a valley that is named for a point may lie beside it."]}, "run_times": {"this_property": ["r²SCAN+SOC single point with band energies, 2 runs (24 atoms, 40 k-points): 39 s (bands at 50 k-points) and 60 s (bands at 105 k-points) on 16 vCPUs (AMD EPYC).", "BoltzTraP2, band interpolation and Boltzmann transport (24 atoms, 28 bands, 123 irreducible k-points): 7 s on 4 vCPUs (AMD EPYC).", "BoltzTraP2, band interpolation and search for valleys (24 atoms, 28 bands, 123 irreducible k-points): 2 s on 4 vCPUs (AMD EPYC).", "Together these used 27 vCPU-minutes."]}}